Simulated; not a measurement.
{"formula": "SrPuN2", "space_group": "P6_3/mmc", "property": "magnetic ground state among collinear orders", "method": {"name": "r²SCAN", "program": "dft", "known_error": "On compounds of Ce, Yb and the actinides in our tests, it told rightly whether a magnet has a net moment or is an antiferromagnet in 29 of 41, and gave moments to 30 of 43 that have no magnetic order."}, "notes": ["The moments are spins alone, and a site's is that within a sphere whose radius is about 0.4 of its atom's shortest bond.", "The values with spin–orbit coupling rest on a further run, with no atom moved and the spins started along c. All the others leave it out. A small change in an actinide's spin doesn't show that the coupling matters little.", "A partly filled 5f shell has several states in r²SCAN, and a calculation can end in one that is up to 0.1 eV per atom above the lowest, with another gap and another ranking of the magnetic orders.", "The moments on plutonium are the spins alone, without the orbital moment, which opposes the spin and is usually as large or larger. The real moments on plutonium, and their order, may be quite different, or they may vanish.", "r²SCAN puts the filled 5f levels of plutonium too high and the empty ones too low, so the real gap may be much wider than r²SCAN's.", "The ground state's two gaps alone don't show whether spin–orbit coupling has inverted the bands.", "With spin–orbit coupling a gap in r²SCAN is usually too narrow, unless the bands are inverted, so it needn't be nearer the real one than the gap without."], "caution": "Some of these results are doubtful; see the notes after them.", "values": {"magnetic_order": "ferromagnetic", "kind_of_order_is_decided_in_this_method": true, "net_moment_μB_per_formula_unit": 4.0, "magnetisation_T": 0.71, "site_moments_μB": {"Pu": 3.77, "N": -0.2}, "with_spin_orbit": {"sizes_of_spin_moments_μB": {"Pu": 3.56, "N": 0.17}, "net_spin_moment_μB_per_formula_unit": 3.85}, "without_it_on_the_same_k_points": {"sizes_of_spin_moments_μB": {"Pu": 3.77, "N": 0.2}, "net_spin_moment_μB_per_formula_unit": 4.0}, "list_of_orders": [{"order": "parallel spins", "energy_meV_per_magnetic_atom": 0}, {"order": "spins opposed in none of the Pu–Pu pairs at 3.58 Å, half at 5.94 Å and none at 6.20 Å", "energy_meV_per_magnetic_atom": 2.3}, {"order": "spins opposed in none of the Pu–Pu pairs at 3.58 Å, all at 5.94 Å and none at 6.20 Å", "energy_meV_per_magnetic_atom": 4.3}, {"order": "spins opposed in 1/3 of the Pu–Pu pairs at 3.58 Å, none at 5.94 Å and 2/3 at 6.20 Å", "energy_meV_per_magnetic_atom": 69}]}, "structure": {"cell": {"a": 3.578, "c": 11.875}, "sites": [["Sr", "2c", "1/3", "2/3", 0.25], ["Pu", "2a", 0, 0, 0], ["N", "4f", "1/3", "2/3", 0.6]], "relaxed_in": "r²SCAN", "starting_structure": "a calculated one from the Alexandria database"}, "ground_state": {"method": "r²SCAN", "program": "dft", "energy_above_hull_meV_per_atom": 8}, "notes_on_the_results": {"notes": ["By their coarse meshes of k-points, the list's energies can be several meV off.", "The crystal lies 8 meV per atom above another structure of this formula, one built by analogy with a form of SrCeN₂, in space group R-3m.", "This is the lowest state found from nine collinear starts. The list's distances and energies, per Pu, are from rougher runs with fewer k-points, on the structure relaxed from parallel spins. With the full k-points, and relaxed only where that promised a gain, the best other state of short period (spins opposed in none of the pairs at 3.58 Å, all at 5.94 Å and none at 6.20 Å) lies 4.3 meV per Pu higher. An order that turns over less often, as with two layers up and two down, or unevenly, as with one spin in four, lies closer to parallel spins, at +2.3 meV per Pu with the full k-points, but isn't counted as the best other state. The gap depends on the magnetic order: on the k-points of the final runs in r²SCAN, an order with opposed spins at +4.3 meV per Pu has a gap about 0.3 eV wider than the given order's. The list leaves out further states, from +129 up.", "A run with spin–orbit coupling can settle in several states, so it was started both afresh and from the saved density of a run without the coupling. The start from the density gives the values with the coupling, since it ended 180 meV per Pu atom below the fresh start, which had no gap, or one under 0.05 eV. These starts can't rule out a still lower state. Each run that read the density was on the DFT code, and its time includes a repeat of the run that saved it."]}}